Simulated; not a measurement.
{"formula": "Ba6AsP3", "space_group": "R3", "property": "band gap", "method": {"name": "HSE06, without phonons or spin–orbit coupling, but for the values that name the coupling", "program": "dft", "known_error": "In our tests on 150 semiconductors to which it gave 1 to 4 eV, HSE06 missed the measured gap by 0.3 eV on average, and was up to about 1 eV too narrow in ionic ones."}, "notes": ["Coordinates of k are in the reciprocal axes of the conventional cell."], "structure": {"cell": {"a": 8.194, "c": 21.343}, "sites": [["Ba", "9b", 0.0035, 0.7058, 0], ["Ba", "9b", 0.0102, 0.2955, 0.5011], ["As", "3a", 0, 0, 0.1093], ["P", "3a", 0, 0, 0.396], ["P", "3a", 0, 0, 0.6068], ["P", "3a", 0, 0, 0.8975]], "relaxed_in": "r²SCAN+rVV10", "starting_structure": "a calculated one from the Alexandria database"}, "values": {"band_gap_eV": 1.43, "gap_type": "indirect", "valence_top_at": "zone-boundary point k = (0, 0.5, 1)", "conduction_bottom_at": "Γ", "least_direct_gap_eV": 1.53, "least_direct_gap_at": "Γ", "band_gap_with_spin_orbit_eV": 1.42}, "ground_state": {"method": "r²SCAN+rVV10", "program": "dft", "energy_above_hull_meV_per_atom": 70, "band_gap_eV": 1.08, "magnetic_order": "none"}, "notes_on_the_results": {"notes": ["The gap with spin–orbit coupling is HSE06's, less the 0.01 eV that the coupling takes from the gap in r²SCAN on this structure."]}, "run_times": {"this_property": ["HSE06 single point with band energies (10 atoms, 50 k-points, bands at 3 k-points): 51 s on 16 vCPUs (AMD EPYC).", "r²SCAN single point, 2 runs (10 atoms): 10 s (3×3×3 k-mesh) and 20 s (98 k-points) on 4 vCPUs (AMD EPYC).", "r²SCAN single point with band energies, 3 runs (10 atoms, 3×3×3 k-mesh): from 16 s (bands at 15 k-points) to 27 s (bands at 40 k-points) on 4 vCPUs (AMD EPYC), summing to 68 s.", "r²SCAN+SOC single point with band energies (10 atoms, 3×3×3 k-mesh, with a search for the band edges over many further k-points): 42 s on 16 vCPUs (AMD EPYC).", "Together these used 31 vCPU-minutes.", "Of these, the runs added for a study of the band edges with spin–orbit coupling (methods run: r²SCAN, r²SCAN+SOC) used 18 vCPU-minutes.", "A calculation may also rest on runs that weren't added for it."]}}